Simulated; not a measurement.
{"formula": "La2CoN2", "space_group": "I4/mmm", "property": "magnetic ground state among collinear orders", "method": {"name": "r²SCAN", "program": "dft", "known_error": "On metals of V to Ni other than oxides and halides in our tests, it told rightly whether a magnet has a net moment or is an antiferromagnet in 82 of 96, made strong magnets' net moments 14% too large on average, and gave moments to 13 of 22 that have no magnetic order. Its competing phases and elements may have used any of our builds. Put on one zero, their energies agreed within 0.13 meV per atom in nine of ten, but about one magnetic run in fifty ended in another state."}, "notes": ["The moments are spins alone, and a site's is that within a sphere whose radius is about 0.4 of its atom's shortest bond.", "Plain r²SCAN's moments in the antiferromagnetic metals that we tested were about right where the measured ones are large, but 1 to 2 μB too high where those are about 2 μB or less. Plain r²SCAN also gives moments, small or large, to many metals that have no magnetic order.", "r²SCAN puts the magnetic metals Cr, Fe and Co too low in energy beside many of their compounds, so this crystal's energy above the hull may be too high."], "caution": "Some of these results are doubtful; see the notes after them.", "structure": {"cell": {"a": 3.792, "c": 11.984}, "sites": [["La", "4e", 0, 0, 0.3562], ["Co", "2a", 0, 0, 0], ["N", "4e", 0, 0, 0.1518]], "relaxed_in": "r²SCAN", "starting_structure": "a calculated one from the Alexandria database"}, "values": {"magnetic_order": "antiferromagnetic", "kind_of_order_is_decided_in_this_method": false, "net_moment_μB_per_formula_unit": 0.0, "site_moments_μB": {"Co": [1.5, -1.5], "N": [0.1, -0.1]}, "list_of_orders": [{"order": "the ground state's order (spins opposed in all of the Co–Co pairs at 3.79 Å and half at 6.58 Å)", "energy_meV_per_magnetic_atom": -2.0}, {"order": "parallel spins", "energy_meV_per_magnetic_atom": 0}, {"order": "spins opposed in 1/4 of the Co–Co pairs at 3.79 Å and 1/4 at 6.58 Å", "energy_meV_per_magnetic_atom": 1.0}, {"order": "spins opposed in half of the Co–Co pairs at 3.79 Å and half at 6.58 Å", "energy_meV_per_magnetic_atom": 15.6}]}, "ground_state": {"method": "r²SCAN", "program": "dft", "energy_above_hull_meV_per_atom": 57}, "notes_on_the_results": {"notes": ["By their coarse meshes of k-points, the list's energies can be several meV off.", "The magnetic order is undecided, since the lowest states are too close to rank with confidence. One of them has a net moment of 1.5 μB per formula unit, and the values are for another. Spins are opposed in all of the Co–Co pairs at 3.79 Å and in none at 5.36 Å. The spins form alternating (110) layers, 2.7 Å apart.", "This is the lowest state found from ten collinear starts. The list's distances and energies, per Co, are from rougher runs with fewer k-points, on the structure relaxed from parallel spins. With the two compared states relaxed and with the full k-points, this state lies 1.1 meV per Co below parallel spins. The list leaves out further states, from +41 up.", "By our own fit to the orders' energies, the couplings compete. So a non-collinear order, which this search leaves out, is likely to be lower."]}}